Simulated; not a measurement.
{"formula": "CaMg(CO3)2", "space_group": "R-3", "property": "the electronic and static permittivities, Born charges and optical vibrations at Γ", "method": {"name": "the dielectric response, starting from the crystal as relaxed in RPBE", "program": "our DFT code", "run_in": "RPBE", "as_run": ["Our DFT code calculated the response to a field and the vibrations at Γ by perturbation theory in RPBE, for the relaxed crystal."], "by_quantity": ["birefringence: RPBE, of the electrons alone, at long wavelengths; in size", "refractive index: RPBE, of the electrons alone, at long wavelengths"], "in_general": "Perturbation theory gives the electronic permittivity and, except in most magnets, the Born charges. Where it can't take the ground state's functional, another stands in. Harmonic vibrations give the ions' part. Against measurements, r²SCAN's electronic permittivity was typically 5% off (HSE06's 2%), at worst 31% high or 66% low, and the top frequency 3%. Across 120 crystals, r²SCAN's static permittivity was typically 4% off below 20, and 21% above. Our DFT code gives the electrons' response and force constants. A repeat uses VASP. Our own scripts take slopes where runs give only forces or Berry phases, impose symmetry and sum rules, find the modes, and apply Gonze and Lee's formulas."}, "notes": ["Our DFT code calculated the response to a field and the vibrations at Γ by perturbation theory in RPBE, for the relaxed crystal."], "values": {"electronic_permittivity": 2.69, "static_permittivity": 8.6, "refractive_index": 1.64, "birefringence": 0.185, "lowest_optical_vibration_at_Γ_in_cm⁻¹": 151, "highest_vibration_at_Γ_without_the_longitudinal_shift_in_cm⁻¹": 1381, "highest_vibration_at_Γ_with_the_longitudinal_shift_in_cm⁻¹": 1507}, "structure": {"cell": {"a": 4.907, "c": 16.614}, "sites": [["Ca", "3a", 0, 0, 0], ["Mg", "3b", 0, 0, 0.5], ["C", "6c", 0, 0, 0.2427], ["O", "18f", 0.0325, 0.2797, 0.2438]], "relaxed_in": "RPBE", "starting_structure": "a measured one from the Crystallography Open Database"}, "notes_on_the_results": {"notes": ["Electronic permittivity ε∞, with the ions held: 2.89 in the plane of a and b and 2.29 along c, with a mean of 2.69. Well below the gap and above the vibrations, the mean gives a refractive index of 1.640, and the birefringence is 0.185, with the lower index for a field along c.", "Born charges in e, as means over directions: Ca +2.49, Mg +2.32, C +2.14 (principal values +0.29, +3.07 and +3.07), O −1.51 (principal values −2.49, −1.26 and −0.79).", "Static permittivity, with the ions free and the cell held: 9.29 in the plane of a and b and 7.26 along c, with a mean of 8.61. Of the 5.92 that the ions add to the mean, 1.81 comes from the vibration at 291 cm⁻¹ (kinetic energy 65% Mg and 30% O), 1.71 from that at 151 cm⁻¹ (50% O and 47% Ca) and 1.05 from that at 155 cm⁻¹ (62% O and 31% Ca). The polar vibrations' mean frequency, weighted by what each adds and taken over inverse squares, is 196 cm⁻¹.", "Optical vibrations at Γ, without the longitudinal shift, run from 151 to 1381 cm⁻¹, and number 27. The lowest one's kinetic energy is 50% O and 47% Ca, and the highest one's 75% C and 25% O. With the field that a long polar wave brings, the highest frequency in any direction is 1507 cm⁻¹."]}, "run_times": {"this_calculation": ["Our DFT code, RPBE DFPT Γ-point phonons, permittivity and Born charges with their ground state (10 atoms, 81 k-points): 54 s on 16 vCPUs (Intel Xeon)."]}}